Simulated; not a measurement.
{"formula": "Cs2SrPbCl6", "space_group": "Fm-3m", "property": "refractive index and optical absorption", "method": {"name": "r²SCAN+rVV10 by independent particles, moved to HSE06's gap, without excitons, local fields, phonons or spin–orbit coupling", "program": "dft", "known_error": "In our tests on 54 crystals with direct gaps over 1.2 eV, it missed the refractive index measured below the gap by 3% on average, while Abbe numbers were about a quarter too high, and absorption near the edge was often only half the measured."}, "notes": ["The onsets share the error of HSE06's gap. In our tests on ten halides of Tl or Pb, HSE06 without spin–orbit coupling missed the measured gap by 0.3 eV on average, either way.", "In our tests on five halides of Tl or Pb, HSE06's gap with the coupling was 0.4 to 1.0 eV narrower than the measured one.", "The remaining notes are on the crystal's structure and ground state.", "Without spin–orbit coupling, the gap in r²SCAN+rVV10 of a halide of Tl or Pb is typically about 10% too narrow.", "With spin–orbit coupling a gap in r²SCAN+rVV10 is usually too narrow, so it needn't be nearer the real one than the gap without."], "caution": "Some of these results are doubtful; see the notes after them.", "values": {"refractive_index_at_long_wavelengths": 1.72, "electronic_permittivity": 2.94, "refractive_index_at_589_nm": 1.75, "abbe_number": 31, "onset_of_direct_absorption_at_1_per_μm_eV": 5.28, "onset_above_band_gap_eV": 0.01, "onset_of_direct_absorption_at_10_per_μm_eV": 5.52, "direct_absorption_at_589_nm_per_μm": 0, "efficiency_of_an_ideal_solar_cell_0.5_μm_thick_by_direct_absorption_percent": 0.0}, "structure": {"cell": {"a": 11.267}, "sites": [["Cs", "8c", 0.25, 0.25, 0.25], ["Sr", "4a", 0, 0, 0], ["Pb", "4b", 0.5, 0.5, 0.5], ["Cl", "24e", 0.2494, 0, 0]], "relaxed_in": "r²SCAN+rVV10", "starting_structure": "a calculated one from the Alexandria database"}, "ground_state": {"method": "r²SCAN+rVV10", "program": "dft", "energy_above_hull_meV_per_atom": 39, "magnetic_order": "none"}, "notes_on_the_results": {"notes": ["Every transition is moved up by 0.54 eV, which makes the least direct gap 5.27 eV, as in HSE06. That is also its band gap.", "The transition across r²SCAN+rVV10's least direct gap, at L, is allowed: its Kane energy 2|p|²/m is 1.71 eV, as a mean over polarisations.", "Up to 12 eV, the mean ε₂, smoothed by 0.1 eV, has peaks of 3.0 at 5.9 eV, 4.5 at 7.6 eV, 3.6 at 8.5 eV and 2.5 at 9.6 eV.", "Spin–orbit coupling, which is left out, narrows the least direct gap by 0.75 eV, and may move the onsets by as much."]}, "run_times": {"this_property": ["HSE06 single point with band energies (10 atoms, 16 k-points, bands at 2 k-points): 18 s on 16 vCPUs (Intel Xeon).", "r²SCAN+rVV10 single point with independent-particle optics (10 atoms, 4×4×4 k-mesh, 108 bands, k·p interpolation between the k-points): 43 s on 4 vCPUs (Intel Xeon).", "r²SCAN+rVV10 single point with independent-particle optics (10 atoms, 4×4×4 k-mesh, 1 k-point for the optics, 38 empty bands): 48 s on 4 vCPUs (Intel Xeon).", "Together these used 11 vCPU-minutes."]}}